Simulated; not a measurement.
{"formula": "ZnMoO4", "space_group": "C2/m", "property": "spin–orbit splittings at the band edges", "method": {"name": "r²SCAN with spin–orbit coupling", "program": "dft", "known_error": "In our tests on 11 semiconductors with no atom heavier than tellurium, r²SCAN's split-off energies were typically 5% under the measured ones (in Carrier and Wei, arXiv:cond-mat/0403409), while its gaps are usually too narrow, and its spin splittings have had only one test against measurement (Sakano et al., arXiv:1205.3005)."}, "notes": ["The bands, and so the gap, were made self-consistent with spin–orbit coupling, with no atom moved.", "The crystal has an inversion, which with time reversal keeps every level twofold, so no band's spins are split.", "Coordinates of k are in the reciprocal axes of the conventional cell.", "The remaining notes are on the crystal's structure and ground state.", "In a wide-gap oxide of Ti, V, Nb, Ta, Mo or W, the gap in r²SCAN is typically 0 to 15% below the measured edge of absorption, by our tests."], "caution": "The crystal's structure or ground state is in some doubt; see the notes after the results.", "values": {"r²SCAN_gap_without_the_coupling_eV": 3.83, "r²SCAN_gap_with_the_coupling_eV": 3.82, "valence_top_at": "zone-boundary point k = (1, 0, 0)", "conduction_bottom_at": "Γ", "valence_spin_splitting_meV": 0, "valence_spin_splitting_coefficient_α_eV_Å": 0, "conduction_spin_splitting_meV": 0, "conduction_spin_splitting_coefficient_α_eV_Å": 0}, "measured": ["Measured on ZnMoO4 (wolframite, P2/c): band gap 3.22 eV.", "Measured on ZnMoO4 (P2/c): optical gap 3.17 eV (at an unstated temperature, by optical absorption, on a powder of microcrystals)."], "structure": {"cell": {"a": 10.301, "b": 9.296, "c": 7.025, "beta": 107.1}, "sites": [["Zn", "4g", 0, 0.1811, 0], ["Zn", "4i", 0.2025, 0, 0.3574], ["Mo", "4h", 0, 0.2496, 0.5], ["Mo", "4i", 0.2695, 0, 0.904], ["O", "4i", 0.141, 0, 0.0393], ["O", "4i", 0.1982, 0, 0.6435], ["O", "8j", 0.0414, 0.1526, 0.3026], ["O", "8j", 0.1347, 0.3444, 0.029], ["O", "8j", 0.1418, 0.3553, 0.6091]], "relaxed_in": "r²SCAN", "starting_structure": "a guess, made by putting other elements into another crystal's structure, and relaxing or resizing it with learned potentials"}, "ground_state": {"method": "r²SCAN", "program": "dft", "energy_above_hull_meV_per_atom": 14, "magnetic_order": "none"}, "notes_on_the_results": {"notes": ["Without the coupling, neither edge is a threefold level that lies clear of the other bands, so no split-off energy is given.", "The remaining notes are on the crystal's structure and ground state.", "The crystal lies 14 meV per atom above another structure of this formula, one from the Materials Project in space group P2/c.", "Another structure of this formula, a measured one (COD 1528282) in space group P-1, lies 13 meV per atom below the crystal."]}, "run_times": {"this_property": ["r²SCAN+SOC single point with band energies (24 atoms, 36 k-points, with a search for the band edges over many further k-points): 24 s on 16 vCPUs (Intel Xeon)."]}}